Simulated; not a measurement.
{"what": "The passage of one Bi atom through monolayer 1H-MoS₂ with two neighbouring empty S columns.", "series": ["Metals through monolayer 1H-MoS₂ with two neighbouring empty S columns (the metal changes)", "Bi through openings in monolayer 1H-MoS₂ (the opening changes)"], "method": "Plane-wave PAW DFT in our DFT code, with a smooth cutoff about 450 eV, Gaussian smearing of 0.01 eV, a dipole correction and a search for lower electronic states at each minimum and top. Structures, and every value that names no other method, are from r²SCAN+rVV10 on Γ alone, at its own lattice constant. The values of HSE06+rVV10, rev-vdW-DF2, RPBE are single points at those structures, and not their own minima or saddles. HSE06's rVV10 has our DFT code's own fitted damping. RPBE has no dispersion. Each value under energies includes the change that r²SCAN+rVV10 gave on a Γ-centred 3×3 k-mesh. The periodic cell is neutral, with one guest, and the sheet free-standing, with no substrate, metal film or field. Energies are static, with no zero-point or thermal terms, and with collinear spin and no spin–orbit coupling.", "search": "The learned potential PET-MAD-S 1.6 proposed the structures: it dropped the atom on up to ten spots of each face (or of one, where they're alike) and put it at 16 random places in the sheet, all within 3.0 Å of the defect's middle, and relaxed 9 ways through, of which 2 had their minima relaxed in DFT. The minima and tops given here were then relaxed in r²SCAN+rVV10, with every atom free and the cell fixed, the tops by a climbing elastic band. The atom was also dropped into the widest channel in r²SCAN+rVV10 itself. The path is the lowest over all those hops, which may be joined through copies by symmetry. Hops that looked far lower than the highest weren't climbed. No path was tried on which the atom stays behind in place of one of the sheet's, so a lower route may exist.", "lab_check": "The barriers are unchecked, as we found no measured one for a metal's passage through a known opening. Against related measurements, mostly on supported sheets or bulk crystals, r²SCAN+rVV10 missed two of our marks. Taking a top under the free atom's energy plus 0.3 eV as passable, it gave 4 of 5 reported outcomes (3 of them inferred with DFT's help), but not the only one that was blocked, Au at bilayer silica. For K on graphene it gave a binding 46% (0.46 eV) stronger, and a height just over 7% lower, than those on graphite, against marks of 25% and 7%. It met our marks on 6 bond lengths in graphene's holes (1.2% off on average; 4 are EXAFS fits of N-doped carbon powders) and on adatoms' sites and magnetism (5 of 6 right, but not Co's site).", "known_errors": "The search can miss a lower path or minimum. A second one, with other random starts and twice the effort, moved 5 of 58 random cases' barriers by over 0.1 eV: one down by 0.4 eV (53%), and four up by 8 to 14%. Another learned potential led DFT to a barrier over 0.1 eV lower in 2 of 27 (by 4 to 5%), and to such a deeper minimum in 1 of 28 (by 7% of its binding). Cells about twice as large moved 10 barriers by 0.05 eV on average (1.5% of their mean, but 45% of the smallest), and their binding energies by up to 7%, though the cases that depend most on the k-mesh weren't among them. In 4 cases VASP, on the same structures, differed by up to 0.02 eV in the barrier (at most 8%) and up to 0.13 eV in the binding energy (29% of that one).", "definitions": "A minimum counts if the guest has pulled none of the sheet's atoms from its place and lies within 3.8 Å of the defect's axis, or else only where no other was found. A landing is the lowest such one that an atom dropped from that side relaxed into, which can lie within the sheet, or at which the proposed paths stopped at over 2.1 Å from the middle on that side, if the way from there has the same top. A barrier is the path's top over that landing, so it leaves out the energy to get away again afterwards. The binding energy is the free atom's and the empty sheet's, less that of the deepest minimum that counts, which needn't lie on the path. A height is over the sheet's middle plane, as that lies about the atom. The solid metal is rhombohedral Bi.", "empty_sheet": {"cell": "Mo27S50", "unstrained_lattice_constant_A": 3.172, "faces_are_alike": true, "widest_straight_channel_radius_to_the_nuclei_A": 1.66, "cell_moment_muB": {"r²SCAN+rVV10": 0.0, "HSE06+rVV10": 0.0, "rev-vdW-DF2": 0.0, "RPBE": 0.0}, "highest_filled_and_lowest_empty_level_from_the_upper_vacuum_eV": {"r²SCAN+rVV10": [-6.01, -5.29], "HSE06+rVV10": [-6.29, -5.13]}, "about": "This is the lowest form that was found from starts near the plain cut. One whose atoms have hopped to other sites could be lower.", "largest_move_as_the_opening_relaxed_A": 0.32}, "free_atom_moment_muB": {"r²SCAN+rVV10": 3.0, "HSE06+rVV10": 3.0, "rev-vdW-DF2": 3.0, "RPBE": 3.0}, "energies": {"barrier_from_above_eV": {"r²SCAN+rVV10": 3.53, "HSE06+rVV10": 2.83, "rev-vdW-DF2": 3.64, "RPBE": 4.05}, "binding_energy_eV": {"r²SCAN+rVV10": 2.97, "HSE06+rVV10": 3.58, "rev-vdW-DF2": 3.16, "RPBE": 2.15}, "top_over_the_free_atom_eV": {"r²SCAN+rVV10": 0.55, "HSE06+rVV10": -0.74, "rev-vdW-DF2": 0.47, "RPBE": 1.9}, "deepest_minimum_over_the_solid_metal_eV": {"r²SCAN+rVV10": -0.43}, "top_over_the_solid_metal_eV": {"r²SCAN+rVV10": 3.1}, "deepest_minimum_over_an_adatom_on_the_perfect_sheet_eV": {"r²SCAN+rVV10": -2.65, "HSE06+rVV10": -3.21, "rev-vdW-DF2": -2.76, "RPBE": -2.2}, "top_over_an_adatom_on_the_perfect_sheet_eV": {"r²SCAN+rVV10": 0.88, "HSE06+rVV10": -0.37, "rev-vdW-DF2": 0.88, "RPBE": 1.85}}, "agreement": {"barrier_from_above": "The 4 functionals span 1.22 eV (35% of r²SCAN+rVV10's value), and agree on the sign.", "binding_energy": "The 4 functionals span 1.43 eV (48% of r²SCAN+rVV10's value), and agree on the sign.", "top_over_the_free_atom": "The 4 functionals span 2.64 eV (480% of r²SCAN+rVV10's value), and differ in sign."}, "rates": {"about": "log₁₀ of the passages a second of an atom at the upper landing, by Arrhenius's law with an assumed, and not calculated, attempt frequency of 10¹³ per second. It leaves out getting away on the far side, and the atom's leaving by easier ways.", "at_100_C": {"r²SCAN+rVV10": -34.7, "HSE06+rVV10": -25.2, "rev-vdW-DF2": -36.2, "RPBE": -41.7, "spread_in_decades": 16.5}, "at_400_C": {"r²SCAN+rVV10": -13.4, "HSE06+rVV10": -8.2, "rev-vdW-DF2": -14.3, "RPBE": -17.3, "spread_in_decades": 9.1}}, "landing_from_above": {"height_A": 2.23, "nearest_neighbours_A": {"Mo": [2.81, 2.84, 2.99]}, "guest_hirshfeld_moment_muB": 0.23, "guest_bader_charge_e": 0.31, "largest_move_of_a_sheet_atom_A": 0.3, "cell_moment_muB": {"r²SCAN+rVV10": 1.0, "HSE06+rVV10": 1.0, "rev-vdW-DF2": 1.0, "RPBE": 1.0}, "highest_filled_and_lowest_empty_level_from_the_upper_vacuum_eV": {"r²SCAN+rVV10": [-5.72, -5.34], "HSE06+rVV10": [-5.98, -5.23]}}, "top_of_the_path": {"height_A": 0.01, "nearest_neighbours_A": {"Mo": [2.55, 2.55, 2.59, 3.19]}, "guest_hirshfeld_moment_muB": 0.02, "guest_bader_charge_e": -0.21, "sheet_bonds_opened": ["Mo–Mo from 2.82 to 4.76 Å", "Mo–Mo from 2.81 to 3.52 Å"], "sheet_bonds_made": ["Mo–S from 3.94 to 2.48 Å", "Mo–S from 3.94 to 2.48 Å"], "largest_move_of_a_sheet_atom_A": 1.56, "cell_moment_muB": {"r²SCAN+rVV10": 1.0, "HSE06+rVV10": 1.0, "rev-vdW-DF2": 1.0, "RPBE": 1.0}, "highest_filled_and_lowest_empty_level_from_the_upper_vacuum_eV": {"r²SCAN+rVV10": [-5.42, -5.15], "HSE06+rVV10": [-5.86, -4.98]}, "energy_of_bending_the_sheet_alone_eV": 4.35}, "path": {"about": "From above to below, in r²SCAN+rVV10, without the finer mesh. Energies count from the landing from above, and the images' include the smearing's entropy.", "steps": [{"minimum_eV": 0.0, "height_A": 2.23, "nearest_neighbours_A": {"Mo": [2.81, 2.84, 2.99]}}, {"hop": "climbed", "top_eV": 3.51, "images_height_A": [2.23, 2.11, 1.6, 0.94, 0.01, -0.95, -1.55, -2.12, -2.23], "images_eV": [0.0, 1.2, 2.14, 2.82, 3.51, 2.82, 2.19, 1.01, 0.0], "images_cell_moment_muB": [1.0, 1.0, 1.0, 1.0, 1.0, 1.0, 1.0, 1.0, 1.0]}, {"minimum_eV": 0.0, "height_A": -2.23, "nearest_neighbours_A": {"Mo": [2.81, 2.84, 2.99]}}], "crosses_this_far_from_the_axis_A": 0.9, "higher_paths_tops_eV": [3.58]}, "structures": {"about": "Cartesian positions in Å, from r²SCAN+rVV10, of the guest and of 24 of the sheet's atoms about its way.", "cell": [[14.276, 8.242, 0.0], [-14.276, 8.242, 0.0], [0.0, 0.0, 17.0]], "empty": ["Mo 2.15 -0.56 0.00", "S 3.81 -1.35 1.55", "S 3.81 -1.35 -1.55", "S -3.83 1.38 1.56", "S -3.83 1.38 -1.55", "Mo -0.66 -0.38 0.00", "Mo -2.22 2.19 0.00", "S -2.34 4.01 1.55", "S -2.34 4.01 -1.55", "Mo 0.59 2.14 0.00", "S 2.14 1.23 1.56", "S 2.14 1.23 -1.56", "Mo -0.80 4.97 0.00", "S 0.73 3.98 1.55", "S 0.73 3.98 -1.55", "Mo 3.86 2.23 0.00", "Mo -2.27 -3.11 0.00", "S -0.71 -4.01 1.56", "S -0.72 -4.01 -1.55", "Mo 0.79 -3.02 0.00", "S 2.30 -4.03 -1.55", "Mo -3.82 -0.41 0.00", "S -2.11 -1.22 1.58", "S -2.11 -1.22 -1.58"], "landing_from_above": ["Bi -0.65 1.06 2.27", "Mo 2.18 -0.53 0.08", "S 3.84 -1.35 1.59", "S 3.79 -1.34 -1.50", "S -3.88 1.37 1.58", "S -3.83 1.38 -1.52", "Mo -0.55 -0.66 0.06", "Mo -2.26 2.26 0.06", "S -2.37 4.08 1.59", "S -2.34 4.04 -1.52", "Mo 0.69 2.23 0.06", "S 2.32 1.33 1.59", "S 2.17 1.23 -1.50", "Mo -0.79 5.01 0.03", "S 0.79 4.09 1.58", "S 0.73 4.02 -1.52", "Mo 3.92 2.26 -0.02", "Mo -2.33 -3.18 -0.03", "S -0.75 -4.06 1.54", "S -0.72 -4.03 -1.57", "Mo 0.76 -3.05 0.01", "S 2.31 -4.02 -1.54", "Mo -3.86 -0.44 0.02", "S -2.22 -1.40 1.58", "S -2.17 -1.26 -1.53"], "top_of_the_path": ["Bi -0.68 0.61 0.01", "Mo 2.28 -0.58 0.00", "S 3.87 -1.37 1.55", "S 3.87 -1.37 -1.54", "S -3.97 1.41 1.58", "S -3.97 1.41 -1.58", "Mo -0.66 -1.94 0.00", "Mo -2.52 2.43 0.00", "S -2.37 4.18 1.58", "S -2.38 4.18 -1.58", "Mo 1.00 2.52 0.00", "S 2.37 1.30 1.56", "S 2.37 1.30 -1.56", "Mo -0.79 5.07 0.00", "S 0.81 4.23 1.60", "S 0.81 4.22 -1.61", "Mo 3.96 2.27 0.00", "Mo -2.70 -3.36 0.00", "S -0.69 -3.89 1.53", "S -0.70 -3.89 -1.52", "Mo 1.21 -3.37 0.00", "S 2.57 -4.17 -1.67", "Mo -4.01 -0.40 0.00", "S -2.47 -1.49 1.57", "S -2.46 -1.49 -1.57"]}, "run_times": ["relaxation with r²SCAN+rVV10 in our DFT code (3 atoms): 6 s on 8 vCPUs (AMD EPYC).", "starting structures, relaxed by the learned potential PET-MAD-S 1.6 (77 atoms): 58 s on 4 vCPUs (AMD EPYC).", "r²SCAN+rVV10 relaxations in our DFT code, with searches for lower electronic states, 21 runs (77 to 78 atoms): 103 to 491 s each on 16 vCPUs (AMD EPYC, Intel Xeon).", "a search for resting places and paths, by the learned potential PET-MAD-S 1.6 (78 atoms): 1,414 s on 8 vCPUs (AMD EPYC).", "r²SCAN+rVV10 climbing elastic band in our DFT code, with a search for lower electronic states at its top, 2 runs (78 atoms): 2,100 to 2,621 s each on 16 vCPUs (AMD EPYC).", "single points in our DFT code, with searches for lower electronic states, by r²SCAN+rVV10, rev-vdW-DF2, RPBE, 4 runs (1 to 78 atoms): 51 to 650 s each on 16 vCPUs (AMD EPYC).", "HSE06+rVV10 single point in our DFT code, started from r²SCAN+rVV10's, with searches for lower electronic states, 4 runs (1 to 78 atoms): 17 to 68 s each on one H200.", "single points in our DFT code, with searches for lower electronic states, by r²SCAN+rVV10 (77 atoms): 319 s on 16 vCPUs (AMD EPYC).", "r²SCAN+rVV10 relaxation of the solid metal in our DFT code (2 atoms): 22 s on 8 vCPUs (AMD EPYC)."]}